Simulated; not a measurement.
{"formula": "Fr2PuCl6", "space_group": "P-3m1", "property": "magnetic ordering temperature, exchange couplings and magnons", "method": {"name": "r²SCAN+U (U = 1 eV on Pu) fit to collinear orders' energies, with a classical Monte Carlo", "program": "The DFT code and UppASD 6.0.2", "known_error": "Our tests had too few crystals with such spins to give its error."}, "notes": ["These values belong to the calculated collinear order, which may well not be the real one, and another order would have others.", "The couplings are from the energies of collinear orders, with the relaxed crystal held. 10 runs were made, in cells of up to 36 atoms. The k-meshes have 9 to 18 points.", "The Curie–Weiss temperature is much rougher than an ordering temperature, and can have the wrong sign where couplings compete.", "With the same couplings, quantum spins S would have mean-field and Curie–Weiss temperatures (S + 1)/S times as large as these classical ones.", "With a U the couplings and magnons may still be too strong. Classical spins order too low, which can hide that in the temperature.", "The remaining notes are on the crystal's structure and ground state.", "Nearly all the compounds of Fr from which the hull is built are copies of like elements' compounds, so a missing competing phase is likelier than usual.", "r²SCAN+U can choose the wrong magnetic order, or give one to a crystal that really has none."], "caution": "Some of these results are doubtful; see the notes after them.", "structure": {"cell": {"a": 7.555, "c": 6.238}, "sites": [["Fr", "2d", "1/3", "2/3", 0.269], ["Pu", "1a", 0, 0, 0], ["Cl", "6i", 0.1638, 0.8362, 0.7617]], "relaxed_in": "r²SCAN+U (U = 1 eV on Pu)", "starting_structure": "a guess, made by putting other elements into another crystal's structure, with its cell estimated from like compounds, by learned potentials and a fit to DFT's volumes"}, "values": {"curie_temperature_K": null}, "ground_state": {"method": "r²SCAN+U", "program": "dft", "energy_above_hull_meV_per_atom": 0, "magnetic_order": "ferromagnetic", "kind_of_order_is_decided_in_this_method": false}, "notes_on_the_results": {"notes": ["Because of the f moments of Pu, none of the figures below is given as a value.", "They are fitted to E = −Σ J e·e over pairs of unit vectors, so a positive J favours parallel spins. There are 2 couplings, out to 7.6 Å, which take in those of longer bonds. The fit misses the energies by 0.00 meV per spin, where those energies span 0.25 meV per spin. The spins are Pu 4.0 μB, by the orders' net moments. Spin–orbit coupling is left out, and the functional describes the f moments of Pu badly, so what follows may be far from the truth. One of the orders lies 0.22 meV per spin below the calculated order.", "The chief couplings in meV, each with the first atom's number of such neighbours: Pu–Pu +0.01 (2 at 6.24 Å), −0.06 (6 at 7.56 Å).", "All of one atom's couplings add up to: Pu −0.31 meV.", "Cooled in UppASD, the model ends in a spiral with a period of about 11 Å, 0.25 meV per spin below this order. In that state the Pu–Pu pairs at 7.56 Å that are parallel in this order have a mean cosine of −0.50.", "In a classical Monte Carlo (UppASD) the cooled state orders at 0.37 K, against 0.75 K in mean field. That state isn't the collinear order that was calculated. The Curie–Weiss temperature is −1.2 K for these classical spins.", "The remaining notes are on the crystal's structure and ground state.", "The ground state's moments on plutonium are the spins alone, without the orbital moments that spin–orbit coupling brings. The real moments on plutonium, and their order, may be quite different, or they may vanish.", "The magnetic order is undecided, since the lowest states are too close to rank with confidence."]}, "run_times": {"this_property": ["r²SCAN+U single point, 6 runs (18 atoms, 18 k-points, spin-polarised): 63 s to 2.2 min each on 4 vCPUs (Intel Xeon), summing to 9.8 min.", "r²SCAN+U single point, 4 runs (36 atoms, spin-polarised): from 64 s (9 k-points) to 2.2 min (12 k-points) on 16 vCPUs (Intel Xeon), summing to 5.6 min.", "UppASD, classical Heisenberg Monte Carlo temperature scan with the model's ground state (1 spin and 4 couplings per cell, supercells of some thousands of spins): 18 s on 16 vCPUs (Intel Xeon).", "Together these used 2.2 vCPU-hours."]}}